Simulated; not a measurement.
{"material": "amorphous Sc₂Zr₂O₇ on GaN", "family": "amorphous insulators on GaN and silicon carbide", "design": {"channel": "GaN", "host": "Sc", "guest": "Zr", "share": 0.5, "nitrogen": 0}, "what": "one cell of amorphous Sc₂Zr₂O₇", "formula": "Sc18Zr18O63", "method": "Quenched from the melt with the learned potential PET-MAD, which also gave the vibrations, and relaxed with its cell in r²SCAN (our DFT code). The gap with vibrations is from one snapshot, so its difference from the gap at rest is noisy. A gap is at Γ. It passes over one filled level for every 20 anions, and up to as many empty ones that are spread over fewer than ten atoms. The optical permittivity is from r²SCAN in VASP.", "check_against_measurements": {"summary": "Barriers for holes were compared with 18 photoemission values from three groups, mostly of simple oxides on GaN. A change of insulator within one group's values was 0.63 eV off, against 1.03 eV for predicting no change, but among the metal oxides alone it was hardly better than predicting no change. Barriers for electrons failed the same check (1.6 eV off, no better than no change), and oxynitrides, the interface's own dipole and the other properties are unchecked.", "properties": {"barrier for holes": {"bar": "missed, with an error in a change of 0.63 eV, where 0.5 was allowed and predicting no change gives 1.03", "least_change_taken_as_resolved": "0.65 eV"}}, "failed": {"barrier for electrons": "an error in a change of 1.63 eV, against a bar of 0.50 and 1.60 for predicting no change"}}, "known_limit": "Against 12 measured cases on GaN and SiC, ten of this method's conduction edges were within about 0.8 eV, as often high as low. MgO's was about 3 eV too low, and that of an oxide of Al and Ti 1.5 eV too high. So a change in the barrier for electrons between insulators was no better than predicting none.", "caveats": ["By our own rule, a cell is partly crystallised if its cations' strongest Bragg peak is over half a perfect crystal's. Glassy ones have 0.15 to 0.4 of it, and some lie between.", "The hybrid's gaps of these glasses can miss those of real films by about 2 eV either way. Silica's is 9.9 eV against a measured 8.9 (Afanas'ev and Stesmans, 2000), and MgO's barriers on GaN are 2.3 eV for holes and 0.1 for electrons, against a measured 1.2 and 2.8 (Supardan and colleagues, 2019)."], "quench_ps": 14.1, "partly_crystallised": false, "density_g_cm3": 4.559, "optical_permittivity_zz": 4.384, "gap_ev": {"r2scan": 4.38, "hse06": 5.507, "dielectric_dependent_pbe0": 6.061, "dielectric_dependent_pbe0_with_vibrations": 5.806}, "cations": {"Sc": {"anions_around": 5.889, "median_bond_angstrom": 2.097}, "Zr": {"anions_around": 6.5, "median_bond_angstrom": 2.135}}, "largest_force_left_ev_angstrom": 0.033, "structure_from_learned_potential": {"lattice_angstrom": [[10.797, 0.0, 0.0], [0.0, 10.797, 0.0], [0.0, 0.0, 10.797]], "sites_fractional": [["O", 0.5186, 0.0176, 0.3043], ["Zr", 0.8907, 0.539, 0.0211], ["O", 0.0475, 0.9812, 0.2663], ["O", 0.8304, 0.9472, 0.9508], ["Zr", 0.1959, 0.6314, 0.0753], ["Zr", 0.8067, 0.0065, 0.6493], ["O", 0.7696, 0.1354, 0.3003], ["Zr", 0.5593, 0.4581, 0.6734], ["O", 0.3937, 0.7446, 0.846], ["O", 0.8174, 0.6626, 0.1483], ["Sc", 0.4692, 0.8417, 0.2001], ["O", 0.3511, 0.7407, 0.0809], ["O", 0.9739, 0.258, 0.3416], ["O", 0.1777, 0.9372, 0.7823], ["O", 0.2144, 0.2336, 0.2113], ["Sc", 0.4014, 0.3792, 0.2279], ["Sc", 0.3857, 0.1458, 0.969], ["Sc", 0.1849, 0.5178, 0.5385], ["O", 0.071, 0.5181, 0.9776], ["Sc", 0.1194, 0.135, 0.8098], ["O", 0.4967, 0.5259, 0.3414], ["O", 0.4089, 0.0185, 0.8188], ["Zr", 0.4793, 0.6224, 0.9737], ["Sc", 0.6356, 0.078, 0.1688], ["O", 0.3103, 0.5286, 0.9488], ["O", 0.482, 0.2176, 0.1211], ["O", 0.2454, 0.4865, 0.2021], ["O", 0.7433, 0.8973, 0.4792], ["O", 0.6206, 0.945, 0.6814], ["Zr", 0.2712, 0.9716, 0.6176], ["Zr", 0.5577, 0.9469, 0.4772], ["O", 0.7658, 0.6152, 0.3817], ["Sc", 0.9404, 0.627, 0.2995], ["O", 0.4219, 0.8309, 0.5789], ["O", 0.7293, 0.1964, 0.048], ["O", 0.7448, 0.435, 0.0928], ["O", 0.9461, 0.7908, 0.3997], ["O", 0.1119, 0.4662, 0.7039], ["O", 0.3088, 0.898, 0.2901], ["Zr", 0.6597, 0.5435, 0.2434], ["Zr", 0.1534, 0.8291, 0.3527], ["Sc", 0.6002, 0.3383, 0.0021], ["Sc", 0.8117, 0.7209, 0.5231], ["O", 0.6347, 0.7316, 0.8898], ["O", 0.1482, 0.875, 0.5313], ["O", 0.5238, 0.23, 0.8775], ["Zr", 0.4343, 0.6585, 0.4662], ["O", 0.7239, 0.3742, 0.33], ["Sc", 0.3469, 0.2383, 0.5215], ["Zr", 0.9923, 0.8721, 0.8629], ["O", 0.8582, 0.825, 0.7041], ["O", 0.8208, 0.4867, 0.8537], ["O", 0.0501, 0.5252, 0.4123], ["O", 0.9611, 0.4618, 0.1908], ["O", 0.5375, 0.7857, 0.3703], ["O", 0.9656, 0.2118, 0.0849], ["O", 0.2375, 0.0923, 0.4327], ["Zr", 0.7828, 0.2594, 0.4671], ["Sc", 0.2915, 0.8777, 0.9304], ["O", 0.5843, 0.6947, 0.1282], ["O", 0.6723, 0.127, 0.5445], ["O", 0.9567, 0.0402, 0.7575], ["Sc", 0.1843, 0.4182, 0.8719], ["O", 0.1312, 0.7788, 0.9588], ["O", 0.0478, 0.0326, 0.9625], ["O", 0.5103, 0.4688, 0.1038], ["O", 0.4225, 0.2547, 0.3607], ["Sc", 0.1069, 0.0983, 0.1269], ["Zr", 0.8711, 0.1379, 0.9284], ["O", 0.5677, 0.935, 0.0645], ["O", 0.3923, 0.5251, 0.595], ["O", 0.9849, 0.2768, 0.8356], ["O", 0.9154, 0.0668, 0.4993], ["O", 0.258, 0.6683, 0.4312], ["Zr", 0.1071, 0.3844, 0.2883], ["O", 0.4354, 0.069, 0.5676], ["Sc", 0.0728, 0.1761, 0.4886], ["O", 0.0938, 0.705, 0.2161], ["Zr", 0.5508, 0.1288, 0.7248], ["O", 0.477, 0.2928, 0.6475], ["O", 0.7618, 0.9189, 0.1998], ["O", 0.9398, 0.2886, 0.5741], ["O", 0.7386, 0.1367, 0.7816], ["O", 0.1967, 0.3466, 0.4633], ["Zr", 0.9203, 0.4157, 0.7032], ["Sc", 0.8389, 0.2901, 0.1942], ["Zr", 0.8726, 0.9666, 0.3395], ["Sc", 0.7797, 0.6599, 0.7807], ["O", 0.2388, 0.244, 0.9089], ["Sc", 0.5282, 0.7965, 0.7385], ["O", 0.5588, 0.4851, 0.8553], ["O", 0.8854, 0.5912, 0.6392], ["O", 0.7227, 0.3859, 0.6135], ["O", 0.8831, 0.7153, 0.93], ["O", 0.6237, 0.656, 0.639], ["Sc", 0.3427, 0.0993, 0.2773], ["O", 0.287, 0.0214, 0.0712], ["Zr", 0.7293, 0.8135, 0.0469], ["O", 0.1962, 0.1541, 0.6454]]}, "structure_after_r2scan": {"lattice_angstrom": [[10.795, 0.134, -0.17], [0.134, 10.691, 0.043], [-0.17, 0.043, 10.922]], "sites_fractional": [["O", 0.5206, 0.0182, 0.3056], ["Zr", 0.8872, 0.5363, 0.0152], ["O", 0.047, 0.9843, 0.2671], ["O", 0.8271, 0.9477, 0.9479], ["Zr", 0.1956, 0.6282, 0.0763], ["Zr", 0.8078, 0.0089, 0.6452], ["O", 0.7688, 0.1387, 0.3007], ["Zr", 0.5589, 0.4552, 0.6812], ["O", 0.3863, 0.7365, 0.8452], ["O", 0.8186, 0.6635, 0.1404], ["Sc", 0.4674, 0.8433, 0.2016], ["O", 0.3501, 0.7386, 0.0812], ["O", 0.9795, 0.2558, 0.3374], ["O", 0.1774, 0.9386, 0.7819], ["O", 0.2123, 0.2289, 0.2108], ["Sc", 0.4086, 0.3857, 0.2332], ["Sc", 0.3898, 0.1369, 0.9742], ["Sc", 0.1856, 0.5196, 0.5405], ["O", 0.0692, 0.5144, 0.9806], ["Sc", 0.1175, 0.1333, 0.8094], ["O", 0.5019, 0.531, 0.3421], ["O", 0.4194, 0.9968, 0.8132], ["Zr", 0.4774, 0.6208, 0.9749], ["Sc", 0.6341, 0.0799, 0.1705], ["O", 0.3081, 0.5249, 0.9532], ["O", 0.4809, 0.2187, 0.124], ["O", 0.2473, 0.4843, 0.2061], ["O", 0.7479, 0.8983, 0.4753], ["O", 0.628, 0.939, 0.6774], ["Zr", 0.2727, 0.9735, 0.62], ["Zr", 0.5591, 0.9461, 0.4792], ["O", 0.7736, 0.6226, 0.375], ["Sc", 0.9445, 0.6321, 0.2889], ["O", 0.42, 0.8323, 0.5787], ["O", 0.7292, 0.1939, 0.0501], ["O", 0.7445, 0.4353, 0.0892], ["O", 0.9549, 0.7925, 0.3963], ["O", 0.1101, 0.4666, 0.7039], ["O", 0.3077, 0.9025, 0.2886], ["Zr", 0.662, 0.5473, 0.2429], ["Zr", 0.1585, 0.8285, 0.3543], ["Sc", 0.596, 0.336, 0.0045], ["Sc", 0.8303, 0.7251, 0.5146], ["O", 0.63, 0.733, 0.8895], ["O", 0.1493, 0.8826, 0.5291], ["O", 0.5245, 0.2166, 0.8839], ["Zr", 0.4421, 0.6562, 0.4763], ["O", 0.7254, 0.3772, 0.3263], ["Sc", 0.3488, 0.2439, 0.5271], ["Zr", 0.9875, 0.8703, 0.8617], ["O", 0.8634, 0.8252, 0.7005], ["O", 0.8146, 0.49, 0.8468], ["O", 0.0535, 0.5309, 0.4077], ["O", 0.9619, 0.462, 0.1894], ["O", 0.5359, 0.7849, 0.3746], ["O", 0.9653, 0.2126, 0.0824], ["O", 0.2411, 0.0962, 0.4378], ["Zr", 0.779, 0.2605, 0.4671], ["Sc", 0.2861, 0.8721, 0.9303], ["O", 0.585, 0.699, 0.1276], ["O", 0.671, 0.1282, 0.5422], ["O", 0.9542, 0.0421, 0.7582], ["Sc", 0.1823, 0.4162, 0.8732], ["O", 0.1287, 0.7738, 0.9553], ["O", 0.0449, 0.0308, 0.9619], ["O", 0.5123, 0.4706, 0.1082], ["O", 0.4221, 0.2589, 0.3674], ["Sc", 0.108, 0.0945, 0.1254], ["Zr", 0.87, 0.1376, 0.9283], ["O", 0.5624, 0.9399, 0.066], ["O", 0.3894, 0.5102, 0.5889], ["O", 0.9834, 0.278, 0.835], ["O", 0.9147, 0.072, 0.4996], ["O", 0.2629, 0.6706, 0.4368], ["Zr", 0.1094, 0.3837, 0.2896], ["O", 0.4369, 0.0698, 0.5702], ["Sc", 0.0738, 0.1778, 0.4892], ["O", 0.0984, 0.709, 0.2137], ["Zr", 0.5523, 0.1225, 0.7285], ["O", 0.4794, 0.2885, 0.657], ["O", 0.7665, 0.9208, 0.1962], ["O", 0.9393, 0.296, 0.5671], ["O", 0.7382, 0.1379, 0.7784], ["O", 0.1934, 0.3462, 0.4664], ["Zr", 0.9179, 0.4154, 0.7017], ["Sc", 0.8414, 0.2897, 0.1936], ["Zr", 0.875, 0.9716, 0.3381], ["Sc", 0.7739, 0.6665, 0.7744], ["O", 0.2413, 0.2379, 0.9077], ["Sc", 0.5153, 0.8098, 0.7477], ["O", 0.5536, 0.4782, 0.8626], ["O", 0.8794, 0.5919, 0.6379], ["O", 0.7194, 0.3845, 0.6135], ["O", 0.879, 0.7147, 0.9249], ["O", 0.6016, 0.6508, 0.6443], ["Sc", 0.3423, 0.1038, 0.2868], ["O", 0.2858, 0.0143, 0.064], ["Zr", 0.7265, 0.816, 0.0441], ["O", 0.196, 0.1561, 0.6486]]}, "run_times": ["r²SCAN and HSE06 on the channel's crystal in our DFT code (4 atoms): 11 s on 16 vCPUs (Intel Xeon).", "melt, quench and vibrations of the glass with PET-MAD, 6 runs (99 atoms): 992 to 1,340 s each on 4 vCPUs (Intel Xeon).", "r²SCAN relaxation of the glass in our DFT code, 6 runs (99 atoms): 78 to 622 s each on 16 vCPUs (AMD EPYC, Intel Xeon).", "levels of the glass in our DFT code, once with HSE06 and twice with dielectric-dependent PBE0, 6 runs (99 atoms): 232 to 508 s each on 16 vCPUs (AMD EPYC, Intel Xeon).", "melt and quench of the insulator on the channel with PET-MAD, 10 runs (287 atoms): 849 to 1,214 s each on 16 vCPUs (AMD EPYC, Intel Xeon).", "r²SCAN relaxation of the stack in our DFT code, 10 runs (377 atoms): 338 to 1,812 s each on 16 vCPUs (AMD EPYC, Intel Xeon)."]}